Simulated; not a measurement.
{"formula": "Na5CrBr8", "space_group": "Cmmm", "property": "refractive index and optical absorption", "method": {"name": "r²SCAN+U+rVV10 by independent particles, moved to HSE06's gap, without excitons, local fields, phonons or spin–orbit coupling", "program": "dft", "known_error": "We have no test on magnets, and in our tests on 54 other crystals with direct gaps over 1.2 eV, it missed the refractive index measured below the gap by 3% on average."}, "notes": ["In a magnet one shift for all transitions is crude, and those within an ion's own shell, which colour many such crystals, are missing.", "The onsets share the error of HSE06's gap. In our tests on 44 magnetic insulators of 3d metals, HSE06 missed the measured gap, mostly an edge of absorption, by 0.7 eV on average, and was usually too wide.", "Coordinates of k are in the reciprocal axes of the conventional cell.", "The remaining notes are on the crystal's structure and ground state.", "In our tests on five chlorides and bromides, the gap in r²SCAN with a U was up to 1.5 eV too narrow.", "r²SCAN+U+rVV10 can choose the wrong magnetic order, or give one to a crystal that really has none."], "caution": "The crystal's structure or ground state is in some doubt; see the notes after the results.", "structure": {"cell": {"a": 8.196, "b": 11.502, "c": 8.264}, "sites": [["Na", "2a", 0, 0, 0], ["Na", "8m", 0.25, 0.25, 0.2424], ["Cr", "2d", 0, 0, 0.5], ["Br", "4i", 0, 0.2552, 0], ["Br", "4j", 0, 0.2218, 0.5], ["Br", "8o", 0.2216, 0, 0.2854]], "relaxed_in": "r²SCAN+U+rVV10 (U = 1 eV on Cr)", "starting_structure": "a calculated one, made by putting other elements into a structure from the Materials Project or the Crystallography Open Database and relaxing it with the learned potential PET-OMat"}, "values": {"refractive_index_at_long_wavelengths": 1.77, "electronic_permittivity": 3.13, "refractive_index_at_589_nm": 1.82, "refractive_index_at_589_nm_by_polarisation": {"along a": 1.82, "along b": 1.82, "along c": 1.83}, "birefringence_at_long_wavelengths": 0.01, "birefringence_at_589_nm": 0.013, "abbe_number": 17, "onset_of_direct_absorption_at_1_per_μm_eV": 3.45, "onset_above_band_gap_eV": 0.13, "onset_of_direct_absorption_at_10_per_μm_eV": 3.54, "direct_absorption_at_589_nm_per_μm": 0, "efficiency_of_an_ideal_solar_cell_0.5_μm_thick_by_direct_absorption_percent": 1.5}, "ground_state": {"method": "r²SCAN+U+rVV10", "program": "dft", "energy_above_hull_meV_per_atom": 21, "magnetic_order": "ferromagnetic", "kind_of_order_is_decided_in_this_method": false}, "notes_on_the_results": {"notes": ["Every transition is moved up by 0.95 eV, which makes the least direct gap 3.39 eV, as in HSE06. The band gap in HSE06 is 3.32 eV, and without a phonon or the flip of a spin nothing is absorbed between the two.", "The transition across r²SCAN+U+rVV10's least direct gap, at the zone-boundary point k = (0, 1, 0), is forbidden or nearly so: its Kane energy 2|p|²/m is under 0.01 eV. The first transition at that point whose mean Kane energy is 1 eV or more lies 2.05 eV higher.", "The polarisations' onsets lie close together: their spread, from where one reaches 1 per μm to where all do, is 0.05 eV.", "Up to 10 eV, the mean ε₂, smoothed by 0.1 eV, has peaks of 1.4 at 3.7 eV, 0.90 at 4.5 eV, 2.8 at 5.7 eV and 1.8 at 7.4 eV.", "The remaining notes are on the crystal's structure and ground state.", "The magnetic order is undecided, since the lowest states are too close to rank with confidence. The spins lie 7.1 Å or more apart and hardly couple, so they would be paramagnetic at all but the lowest temperatures."]}, "run_times": {"this_property": ["HSE06 single point with band energies (14 atoms, 3×3×3 k-mesh, bands at 8 k-points, spin-polarised): 42 s on 16 vCPUs (Intel Xeon).", "r²SCAN+U+rVV10 single point with independent-particle optics (14 atoms, 128 k-points, 64-point k-mesh for the optics, 134 bands, k·p interpolation between the k-points, spin-polarised): 66 s on 16 vCPUs (Intel Xeon).", "r²SCAN+U+rVV10 single point with independent-particle optics (14 atoms, 128 k-points, 1 k-point for the optics, 31 empty bands, spin-polarised): 49 s on 16 vCPUs (Intel Xeon).", "Together these used 42 vCPU-minutes."]}}